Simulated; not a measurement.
{"formula": "Ag2RuF6", "space_group": "C2/m", "property": "infrared spectrum", "method": {"name": "r²SCAN, from the harmonic vibrations at Γ and the Born charges, with those charges from Berry phases, and with the electronic permittivity in HSE06", "program": "dft", "known_error": "In our tests of r²SCAN on 200 measured infrared and Raman lines of 41 crystals, half of the frequencies were within 1.6% and nine in ten within 7%, soft ones worst, but no intensity was compared with a measurement; none of those tests was on a magnet."}, "notes": ["In our tests HSE06's electronic permittivity was 5% below the measured one in MnO, and 7 to 25% below PBEsol+U's in four oxides.", "By symmetry, the optical modes are 6Ag + 6Bg, seen in Raman spectra alone; and 5Au + 7Bu, seen in infrared spectra alone.", "Only a few kinds of bond are examined in naming a mode's motion, so it may also stretch others.", "The magnetic order has less symmetry than the atoms, and the modes are averaged over its domains, so any splitting that it causes is left out.", "The lines are at their harmonic, transverse frequencies, and a negative one is imaginary. Stability away from Γ wasn't calculated. Intensities are areas, averaged over directions and for a mole of the formula as it's written. A relative one has the largest as 100, and is null where symmetry forbids the line. Brackets give the direction of the field that is absorbed. Only the main shares of the kinetic energy are given.", "The remaining notes are on the crystal's structure and ground state.", "r²SCAN can choose the wrong magnetic order, or give one to a crystal that really has none."], "caution": "Some of these results are doubtful; see the notes after them.", "values": {"infrared_active_lines": 12, "strongest_line_cm-1": 560, "its_intensity_km_per_mol": 877, "total_intensity_km_per_mol": 2530, "highest_polar_longitudinal_frequency_cm-1": 655, "lines": [{"frequency_cm-1": -15, "symmetry": "Bg", "relative_intensity": null, "raman_active": true, "kinetic_energy": "Ag 84%, F 16%"}, {"frequency_cm-1": 60, "symmetry": "Bg", "relative_intensity": null, "raman_active": true, "kinetic_energy": "F 69%, Ag 31%", "motion": "turns RuF₆ groups"}, {"frequency_cm-1": 70, "symmetry": "Ag", "relative_intensity": null, "raman_active": true, "kinetic_energy": "F 78%, Ag 22%", "motion": "turns RuF₆ groups"}, {"frequency_cm-1": 96, "symmetry": "Au (∥ b)", "relative_intensity": 7, "raman_active": false, "kinetic_energy": "Ag 48%, F 33%, Ru 20%"}, {"frequency_cm-1": 109, "symmetry": "Bu (⊥ b)", "relative_intensity": 10, "raman_active": false, "kinetic_energy": "Ag 49%, F 34%, Ru 17%"}, {"frequency_cm-1": 116, "symmetry": "Bg", "relative_intensity": null, "raman_active": true, "kinetic_energy": "Ag 57%, F 43%"}, {"frequency_cm-1": 125, "symmetry": "Ag", "relative_intensity": null, "raman_active": true, "kinetic_energy": "Ag 77%, F 23%"}, {"frequency_cm-1": 138, "symmetry": "Bu (⊥ b)", "relative_intensity": 8, "raman_active": false, "kinetic_energy": "F 45%, Ag 39%, Ru 16%"}, {"frequency_cm-1": 167, "symmetry": "Bg", "relative_intensity": null, "raman_active": true, "kinetic_energy": "F 80%, Ag 20%"}, {"frequency_cm-1": 195, "symmetry": "Au (∥ b)", "relative_intensity": 0, "raman_active": false, "kinetic_energy": "F 97%", "motion": "bends RuF₆ groups"}, {"frequency_cm-1": 207, "symmetry": "Ag", "relative_intensity": null, "raman_active": true, "kinetic_energy": "F 100%", "motion": "bends RuF₆ groups"}, {"frequency_cm-1": 215, "symmetry": "Bu (⊥ b)", "relative_intensity": 0, "raman_active": false, "kinetic_energy": "F 77%, Ru 19%", "motion": "bends RuF₆ groups"}, {"frequency_cm-1": 216, "symmetry": "Ag", "relative_intensity": null, "raman_active": true, "kinetic_energy": "F 99%", "motion": "bends RuF₆ groups"}, {"frequency_cm-1": 227, "symmetry": "Bg", "relative_intensity": null, "raman_active": true, "kinetic_energy": "F 92%", "motion": "bends RuF₆ groups"}, {"frequency_cm-1": 236, "symmetry": "Bu (⊥ b)", "relative_intensity": 2, "raman_active": false, "kinetic_energy": "F 64%, Ru 30%", "motion": "bends RuF₆ groups"}, {"frequency_cm-1": 243, "symmetry": "Au (∥ b)", "relative_intensity": 0, "raman_active": false, "kinetic_energy": "F 86%", "motion": "bends RuF₆ groups"}, {"frequency_cm-1": 282, "symmetry": "Bu (⊥ b)", "relative_intensity": 3, "raman_active": false, "kinetic_energy": "F 89%", "motion": "bends RuF₆ groups"}, {"frequency_cm-1": 286, "symmetry": "Au (∥ b)", "relative_intensity": 0, "raman_active": false, "kinetic_energy": "F 91%", "motion": "bends RuF₆ groups"}, {"frequency_cm-1": 478, "symmetry": "Ag", "relative_intensity": null, "raman_active": true, "kinetic_energy": "F 100%", "motion": "stretches Ru–F antisymmetrically"}, {"frequency_cm-1": 502, "symmetry": "Au (∥ b)", "relative_intensity": 71, "raman_active": false, "kinetic_energy": "F 66%, Ru 34%", "motion": "stretches Ru–F antisymmetrically"}, {"frequency_cm-1": 507, "symmetry": "Bg", "relative_intensity": null, "raman_active": true, "kinetic_energy": "F 100%", "motion": "stretches Ru–F antisymmetrically"}, {"frequency_cm-1": 516, "symmetry": "Bu (⊥ b)", "relative_intensity": 86, "raman_active": false, "kinetic_energy": "F 69%, Ru 31%", "motion": "stretches Ru–F antisymmetrically"}, {"frequency_cm-1": 560, "symmetry": "Bu (⊥ b)", "relative_intensity": 100, "raman_active": false, "kinetic_energy": "F 70%, Ru 30%", "motion": "stretches Ru–F antisymmetrically"}, {"frequency_cm-1": 573, "symmetry": "Ag", "relative_intensity": null, "raman_active": true, "kinetic_energy": "F 100%", "motion": "stretches Ru–F symmetrically"}]}, "structure": {"cell": {"a": 5.8, "b": 9.318, "c": 4.917, "beta": 94.96}, "sites": [["Ag", "4g", 0, 0.3472, 0], ["Ru", "2c", 0, 0, 0.5], ["F", "4i", 0.2637, 0, 0.2989], ["F", "8j", 0.1436, 0.1479, 0.7407]], "relaxed_in": "r²SCAN", "starting_structure": "a calculated one, made by putting other elements into a structure from the Materials Project or the Crystallography Open Database and relaxing it with the learned potential PET-OMat"}, "ground_state": {"method": "r²SCAN", "program": "dft", "energy_above_hull_meV_per_atom": 0, "magnetic_order": "antiferromagnetic", "kind_of_order_is_decided_in_this_method": false}, "notes_on_the_results": {"notes": ["The second strongest line, at 516 cm⁻¹, is 86% as strong as the strongest, so a small error could make them change places.", "The Born charges, as means over directions and each element's atoms, are 1.39 for Ag, 4.22 for Ru and −1.17 for F. A line's dipole needn't follow from the mean Born charges, since their principal values run from −2.51 to −0.47 for F.", "The lowest vibration at Γ, at 15i cm⁻¹, is too near zero to tell whether the crystal would distort.", "The remaining notes are on the crystal's structure and ground state.", "The magnetic order is undecided, since the lowest states are too close to rank with confidence.", "The gap depends on the order: in r²SCAN and on the same k-points, another state, with a net moment of 2.0 μB per formula unit, has a gap that is 0.12 eV narrower.", "Without a U, the gap in r²SCAN of a compound with moments on an open d shell can be several times too narrow.", "The ground state leaves out spin–orbit coupling, which is strong on Ru, and can change or remove the moments, and with them the order and any gap."]}, "run_times": {"this_property": ["r²SCAN finite-difference Γ-point phonons with their ground state (18 atoms, 160 k-points, spin-polarised): 13 min on 16 vCPUs (AMD EPYC).", "r²SCAN single point with Berry-phase polarisation, 28 runs (18 atoms, 224 k-points, spin-polarised): 21 s to 4.3 min each on 16 vCPUs, summing to 49 min.", "HSE06 single point (18 atoms, 32 k-points, spin-polarised): 1.7 min on 16 vCPUs (Intel Xeon).", "HSE06 DFPT permittivity and Born charges with their ground state (18 atoms, 32 k-points, further k-points of its own for the field's response, spin-polarised): 21 min on 32 vCPUs (Intel Xeon).", "Together these used 28 vCPU-hours."]}}